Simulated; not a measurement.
{"formula": "BaAuP", "space_group": "P2_13", "property": "refractive index and optical absorption", "method": {"name": "r²SCAN+rVV10 by independent particles, moved to HSE06's gap, without excitons, local fields, phonons or spin–orbit coupling", "program": "dft", "known_error": "In our tests on 54 crystals with direct gaps over 1.2 eV, it missed the refractive index measured below the gap by 3% on average, while Abbe numbers were about a quarter too high, and absorption near the edge was often only half the measured."}, "notes": ["If p, d or f levels of Au form a band edge, spin–orbit coupling mixes them, which can brighten a weak or forbidden transition, though not one that parity forbids.", "The onsets share the error of HSE06's gap. In our tests on 150 semiconductors to which it gave 1 to 4 eV, HSE06 missed the measured gap by 0.3 eV on average, and was up to about 1 eV too narrow in ionic ones.", "Coordinates of k are in the reciprocal axes of the conventional cell.", "The remaining notes are on the crystal's structure and ground state.", "With spin–orbit coupling a gap in r²SCAN+rVV10 is usually too narrow, so it needn't be nearer the real one than the gap without."], "caution": "Some of these results are doubtful; see the notes after them.", "values": {"refractive_index_at_long_wavelengths": 3.78, "electronic_permittivity": 14.3, "refractive_index_at_589_nm": 4.21, "abbe_number": null, "onset_of_direct_absorption_at_1_per_μm_eV": 1.25, "onset_above_band_gap_eV": 0.17, "onset_of_direct_absorption_at_10_per_μm_eV": 1.29, "direct_absorption_at_589_nm_per_μm": 23, "efficiency_of_an_ideal_solar_cell_0.5_μm_thick_by_direct_absorption_percent": 27.2}, "structure": {"cell": {"a": 6.736}, "sites": [["Ba", "4a", 0.0928, 0.0928, 0.0928], ["Au", "4a", 0.3966, 0.3966, 0.3966], ["P", "4a", 0.8138, 0.8138, 0.8138]], "relaxed_in": "r²SCAN+rVV10", "starting_structure": "a calculated one from the Alexandria database"}, "ground_state": {"method": "r²SCAN+rVV10", "program": "dft", "energy_above_hull_meV_per_atom": 59, "magnetic_order": "none"}, "notes_on_the_results": {"notes": ["Every transition is moved up by 0.36 eV, which makes the least direct gap 1.25 eV, as in HSE06. The band gap in HSE06 is 1.08 eV, and without phonons nothing is absorbed between the two.", "The transition across r²SCAN+rVV10's least direct gap, at a point near k = (0.48, 0.02, 0.02), is weak: its Kane energy 2|p|²/m is 0.92 eV, as a mean over polarisations. Several states lie at each end, and the Kane energy is summed over those at one end. The first transition at that point whose mean Kane energy is 1 eV or more lies 2.20 eV higher. But absorption is strong just above that gap, so the transition across the least direct gap doesn't describe the edge.", "Up to 8 eV, the mean ε₂, smoothed by 0.1 eV, has peaks of 17 at 1.5 eV, 15 at 2.3 eV and 14 at 3.1 eV.", "Light of 589 nm lies above the direct gap, so the index there is the real part of a complex one, which we haven't tested and which can change fast with the wavelength. The index doesn't rise from 656 nm to 486, where it is 3.42 and 3.04, so it has no Abbe number.", "Sunlight (AM1.5G) offers 44.6 mA/cm² above the band gap of 1.08 eV, of which a film 500 nm thick on a mirror, with no reflection at its front, absorbs 37.7 by direct transitions. With only the radiative loss of a perfect absorber with that gap, a film's efficiency would be 27.2%.", "Spin–orbit coupling, which is left out, narrows the least direct gap by 0.19 eV, and may move the onsets by as much.", "The remaining notes are on the crystal's structure and ground state.", "The crystal lies 59 meV per atom above another structure of this formula, one from the Materials Project in space group P6_3/mmc.", "At its size, the gap in r²SCAN+rVV10 is typically 20 to 40% too narrow, by our tests, and can be under half the real one."]}, "run_times": {"this_property": ["HSE06 single point with band energies (12 atoms, 54 k-points, bands at 4 k-points): 29 s on 16 vCPUs (AMD EPYC).", "r²SCAN+rVV10 single point with independent-particle optics (12 atoms, 108 k-points, 144 bands, k·p interpolation between the k-points): 80 s on 4 vCPUs (Intel Xeon).", "r²SCAN+rVV10 single point with independent-particle optics (12 atoms, 108 k-points, 1 k-point for the optics, 39 empty bands): 60 s on 4 vCPUs (Intel Xeon).", "Together these used 17 vCPU-minutes."]}}